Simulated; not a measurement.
{"material": "amorphous Si₇₁Ge₁₅Al₁₄ oxide", "nominal_atomic_percent": {"Al": 4.78, "Ge": 5.12, "O": 65.87, "Si": 24.23}, "how_its_cells_were_made": "The learned potential PET-MAD-S 1.6 cooled 6 melts of about 99 atoms (starting temperature 3900 to 4400 K) at 86 to 97 K/ps, with its pressure corrected to DFT's, to 45% of their starting temperature, and then to 300 K in a few ps. VASP, in r²SCAN+rVV10 without spin, then relaxed each glass's atoms and volume at 0 K. Springs kept the hot anions from pairing. So fast a quench leaves more disorder than a real glass has, and the composition may really crystallise or unmix.", "cell": "Number 2 of 6. One cell's values scatter about the glass's.", "atoms_in_the_cell": {"Al": 6, "Ge": 5, "O": 67, "Si": 24}, "structure": {"method": "A learned potential's quench, last relaxed in r²SCAN+rVV10 by our DFT code.", "cubic_cell_side_angstrom": 11.635, "positions_angstrom": {"Al": [[10.71, 4.9, 4.65], [10.58, 10.21, 4.92], [0.77, 8.31, 0.23], [1.96, 9.75, 3.19], [0.24, 10.98, 2.18], [4.64, 7.2, 7.16]], "Ge": [[0.44, 11.14, 10.57], [4.55, 8.23, 2.64], [9.62, 6.6, 11.45], [6.16, 0.72, 7.01], [2.71, 5.87, 10.71]], "O": [[4.46, 5.97, 10.76], [9.1, 7.26, 9.97], [4.73, 8.82, 7.58], [10.54, 11.3, 6.26], [9.43, 9.66, 9.08], [2.72, 2.65, 5.16], [10.41, 5.95, 5.94], [4.0, 6.84, 5.66], [7.25, 0.69, 5.67], [11.28, 1.48, 8.0], [8.83, 1.66, 3.79], [10.59, 8.59, 5.53], [5.58, 1.78, 0.89], [2.17, 11.45, 2.57], [8.93, 0.43, 8.3], [9.24, 10.64, 3.87], [6.14, 10.96, 8.03], [4.62, 1.08, 6.28], [4.95, 9.52, 10.08], [4.37, 6.53, 3.02], [11.01, 7.21, 0.52], [2.09, 4.64, 0.18], [8.36, 7.02, 1.85], [0.42, 10.31, 3.9], [0.45, 9.45, 10.6], [4.13, 8.77, 1.0], [6.02, 10.58, 0.58], [10.47, 0.1, 10.41], [8.91, 7.63, 7.33], [0.34, 3.79, 4.55], [3.44, 9.05, 3.66], [2.51, 5.4, 9.01], [5.52, 1.24, 10.01], [2.16, 1.12, 7.19], [3.63, 3.25, 7.55], [7.05, 8.62, 8.88], [7.68, 2.98, 10.27], [6.87, 4.1, 0.87], [1.61, 4.53, 6.7], [2.01, 7.33, 11.19], [7.0, 5.57, 10.3], [5.37, 6.13, 8.23], [0.98, 9.29, 1.71], [3.58, 0.23, 0.22], [8.34, 9.5, 1.13], [0.92, 0.13, 0.54], [5.38, 3.82, 9.47], [2.56, 5.12, 4.28], [2.25, 2.24, 1.51], [9.41, 2.1, 6.32], [8.54, 7.23, 4.63], [7.98, 0.33, 1.76], [7.46, 3.4, 5.27], [6.69, 2.13, 7.9], [1.52, 0.37, 9.54], [9.18, 4.94, 11.53], [3.6, 2.65, 11.02], [9.79, 5.29, 3.27], [4.28, 3.96, 1.54], [7.99, 11.24, 10.72], [6.14, 2.97, 3.12], [10.55, 0.41, 2.14], [5.1, 4.66, 4.85], [6.31, 8.51, 2.77], [1.46, 2.99, 8.94], [6.46, 8.04, 0.19], [7.15, 5.37, 3.47]], "Si": [[7.35, 8.28, 1.54], [1.18, 1.48, 8.42], [4.01, 5.81, 4.44], [8.22, 1.95, 5.25], [6.35, 2.53, 9.41], [2.32, 4.08, 8.1], [4.59, 1.39, 11.31], [9.18, 11.17, 9.62], [7.69, 4.36, 11.14], [9.15, 0.3, 2.92], [1.8, 3.99, 5.16], [3.01, 3.43, 0.68], [5.73, 3.22, 1.6], [5.72, 9.52, 8.63], [3.34, 2.01, 6.53], [2.34, 0.65, 1.2], [9.64, 7.38, 5.88], [5.32, 9.22, 11.62], [8.63, 8.29, 8.78], [10.05, 0.86, 7.17], [7.62, 10.91, 0.62], [6.47, 4.11, 4.22], [8.49, 6.23, 3.35], [5.52, 5.42, 9.65]]}}, "density": {"method": "The volume that VASP's r²SCAN+rVV10 gave after the learned potential's quench.", "known_error": "It was 4% from the measured density (root mean square) in 45 oxide glasses and dense films.", "g_per_cm3": 2.39}, "thermal_conductivity": {"method": "Calculated by the harmonic theory of Allen and Feldman, in r²SCAN+rVV10 without spin, by our plane-wave PAW DFT code. That relaxed the cell's atoms again at its volume, to 0.003 eV/Å, and found its force constants by perturbation theory, at 500 eV and Γ. They were interpolated to 4×4×4 wavevectors, with the long-ranged forces of the Born charges. A mode's diffusivity sums its couplings to the others by the heat flux, and we gave that sum's delta function a Gaussian's standard deviation of 1.4 meV, which is four spacings of the lower half of the modes. The modes have Bose–Einstein statistics, and the structure is frozen at every temperature. Anharmonicity, the long free paths of sound waves, any electrons' heat and a film's interfaces are left out.", "known_error": "It usually reads low, and it failed its check on films. For about 55 bulk oxide glasses at room temperature, it gave a median 0.8 of the measured value, and 0.65 to 1.1 for eight in ten. About a quarter of those were measured as diffusivities, which we multiplied by our own heat capacities. For 19 oxide and nitride films the median was 0.8 too, but that range was 0.5 to 1.6, and it predicted the changes between one laboratory's films no better than assuming none. In–Zn and In–Ga–Zn oxides read 0.45 to 0.75, and no oxide of Hf or Zr could be checked. Other temperatures are nearly unchecked, and the cold values can be much lower still, as Si₃N₄'s was at 100 K.", "cautions": ["Some of these results are doubtful; see the notes after them."], "at_300_k_w_per_m_k": 0.807, "along_x_y_and_z_at_300_k_w_per_m_k": [0.669, 0.658, 1.09], "by_temperature_w_per_m_k": {"100 K": 0.504, "150 K": 0.626, "200 K": 0.706, "250 K": 0.763, "300 K": 0.807, "400 K": 0.869, "500 K": 0.909, "600 K": 0.935}, "notes_on_the_results": {"cautions": ["In this cell, some interpolated modes away from Γ are imaginary, and are left out.", "In this cell, halving or doubling the Gaussian changes the value at 300 K by 39%.", "In this cell, halving or doubling the Gaussian changes the value at 100 K by 64%."]}}, "dielectric_response": {"method": "Perturbation theory in r²SCAN+rVV10 by our DFT code, on a shifted 2×2×2 mesh, with the ions' part from the harmonic modes at Γ. One soft mode can dominate that part in a cell.", "known_error": "These weren't themselves checked against measurements. In 356 oxide cells both constants were a median 2% above those of a method in VASP, whose static constant erred by about 25% against measured oxides. That one was 1.6 to 1.8 times too high for five of nine films with much La or Zr, and only 0.4 to 0.6 of the four highest measured constants, those of Nb₂O₅, SrTa₂O₆, LaLuO₃ and a bismuth borate.", "electronic_dielectric_constant": 2.2, "static_dielectric_constant": 4.51, "mean_born_charges_e": {"Al": 2.59, "Ge": 3.13, "O": -1.57, "Si": 3.1}}, "run_times": ["r²SCAN+rVV10 relaxation, perturbation theory with a field and Allen–Feldman sums in our DFT code (102 atoms): 559 s on 16 vCPUs (AMD EPYC)."]}